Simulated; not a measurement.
{"formula": "Rb2TlRhBr6", "space_group": "Fm-3m", "property": "refractive index and optical absorption", "method": {"name": "r²SCAN+rVV10 by independent particles, moved to HSE06's gap, without excitons, local fields, phonons or spin–orbit coupling", "program": "dft", "known_error": "In our tests on 54 crystals with direct gaps over 1.2 eV, it missed the refractive index measured below the gap by 3% on average, while Abbe numbers were about a quarter too high, and absorption near the edge was often only half the measured."}, "notes": ["The onsets share the error of HSE06's gap. In our tests on 13 compounds of Ru, Rh or Os without moments, to which it gave under 2.3 eV, HSE06's gap was always wider than the measured one, by 0.35 eV on average.", "In our tests on five halides of Tl or Pb, HSE06's gap with the coupling was 0.4 to 1.0 eV narrower than the measured one.", "The remaining notes are on the crystal's structure and ground state.", "In our tests on compounds of Rh, Ir, Pd, Pt or Au with oxygen or a halogen, the gap in r²SCAN+rVV10 was typically 30 to 50% narrower than HSE06's, which may itself be too wide.", "With spin–orbit coupling a gap in r²SCAN+rVV10 is usually too narrow, so it needn't be nearer the real one than the gap without."], "caution": "Some of these results are doubtful; see the notes after them.", "values": {"refractive_index_at_long_wavelengths": 2.41, "electronic_permittivity": 5.83, "refractive_index_at_589_nm": 3.49, "abbe_number": null, "onset_of_direct_absorption_at_1_per_μm_eV": 1.97, "onset_above_band_gap_eV": 0.01, "onset_of_direct_absorption_at_10_per_μm_eV": 2.06, "direct_absorption_at_589_nm_per_μm": 13, "efficiency_of_an_ideal_solar_cell_0.5_μm_thick_by_direct_absorption_percent": 23.3}, "structure": {"cell": {"a": 10.977}, "sites": [["Rb", "8c", 0.25, 0.25, 0.25], ["Tl", "4a", 0, 0, 0], ["Rh", "4b", 0.5, 0.5, 0.5], ["Br", "24e", 0.2731, 0, 0]], "relaxed_in": "r²SCAN+rVV10", "starting_structure": "a calculated one from the Alexandria database"}, "ground_state": {"method": "r²SCAN+rVV10", "program": "dft", "energy_above_hull_meV_per_atom": 41, "magnetic_order": "none"}, "notes_on_the_results": {"notes": ["Every transition is moved up by 0.45 eV, which makes the least direct gap 1.97 eV, as in HSE06. That is also its band gap, to within 0.02 eV.", "The transition across r²SCAN+rVV10's least direct gap, at L, is allowed: its Kane energy 2|p|²/m is 7.06 eV, as a mean over polarisations. That is summed over the 2 transitions within about 0.03 eV of the lowest.", "Up to 9 eV, the mean ε₂, smoothed by 0.1 eV, has peaks of 8.8 at 2.8 eV, 1.0 at 4.3 eV, 2.4 at 4.9 eV and 2.7 at 6.3 eV.", "Light of 589 nm lies above the direct gap, so the index there is the real part of a complex one, which we haven't tested and which can change fast with the wavelength. The index doesn't rise from 656 nm to 486, where it is 3.11 and 2.80, so it has no Abbe number.", "Sunlight (AM1.5G) offers 15.6 mA/cm² above the band gap of 1.95 eV, of which a film 500 nm thick on a mirror, with no reflection at its front, absorbs 15.3. With only the radiative loss of a perfect absorber with that gap, a film's efficiency would be 23.3%.", "Spin–orbit coupling, which is left out, narrows the least direct gap by 0.20 eV, and may move the onsets by as much."]}, "run_times": {"this_property": ["HSE06 single point with band energies (10 atoms, 3×3×3 k-mesh, bands at 4 k-points): 15 s on 16 vCPUs (Intel Xeon).", "r²SCAN+rVV10 single point with independent-particle optics (10 atoms, 4×4×4 k-mesh, 108 bands, k·p interpolation between the k-points): 47 s on 4 vCPUs (Intel Xeon).", "r²SCAN+rVV10 single point with independent-particle optics (10 atoms, 4×4×4 k-mesh, 1 k-point for the optics, 26 empty bands): 27 s on 4 vCPUs (Intel Xeon).", "Together these used 8.9 vCPU-minutes."]}}